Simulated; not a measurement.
{"formula": "Nb3Pb", "space_group": "Pm-3n", "property": "relaxed structure and ground state", "method": {"name": "LDA", "program": "dft", "in_general": "The crystal is relaxed with density functional theory in a plane-wave PAW code, using LDA, the local density approximation, with spin. DFT starts from a learned potential's guess (PET-MAD or PET-OMat) where that lies near the starting structure, and from the starting structure too where the guess goes far. A few collinear magnetic orders are tried wherever a moment survives, and the relaxation keeps the starting symmetry unless such an order lowers it. All this is at 0 K, for perfectly ordered crystals, without zero-point energy, spin–orbit coupling, a Hubbard U or long-range dispersion forces.", "caveats": ["Its PAW files were made for PBE, and in tests two programs' LDA formation energies typically differed by 0.01 eV per atom, and by 0.02 in oxides."]}, "structure": {"cell": {"a": 5.268}, "sites": [["Nb", "6c", 0.25, 0, 0.5], ["Pb", "2a", 0, 0, 0]], "relaxed_in": "LDA", "starting_structure": "a measured one from the Crystallography Open Database", "before_relaxation": {"space_group": "Pm-3n", "cell": {"a": 5.27}, "sites": [["Nb", "6c", 0.25, 0, 0.5], ["Pb", "2a", 0, 0, 0]]}}, "values": {"volume_Å3_per_atom": 18.28, "density_g_per_cm3": 11.04, "formation_energy_eV_per_atom": 0.057, "band_gap_eV": 0.0, "magnetic_order": "none"}, "measured": ["Measured at an unlisted temperature: a = 5.270 Å (Monatshefte für Chemie 94, 473, 1963; COD 1523834). The relaxed volume is 0.1% smaller."], "notes_on_the_results": {"notes": ["Relaxed Nb₃Pb: space group Pm-3n, 8 atoms in the primitive cell, 18.28 Å³ per atom, 11.04 g/cm³", "Neighbours: Nb has 10 Nb (2 at 2.63 and 8 at 3.23 Å) and 4 Pb at 2.95 Å. Pb has 12 Nb at 2.95 Å [icosahedron].", "Formation energy: 0.057 eV per atom, from bcc Nb (space group Im-3m) and fcc Pb (space group Fm-3m).", "Magnetism: no moments. No lower state came from starting with parallel or opposed spins.", "Band gap (LDA): none, so it is a metal. The density of states at the Fermi level, averaged over about 0.1 eV, is 1.70 per eV per atom."]}, "run_times": {"this_calculation": ["LDA single point, 11 runs: from 4 s to 16 s (both of those: 8 atoms, 256 k-points, spin-polarised, light settings) on 4 vCPUs, summing to 2.2 min.", "LDA relaxation (8 atoms, 256 k-points, 4 steps): 13 s on 4 vCPUs (Intel Xeon).", "LDA single point with band energies, 2 runs (8 atoms, 500 k-points, bands at 78 k-points): 23 to 25 s each on 4 vCPUs (Intel Xeon).", "Together these used 13 vCPU-minutes."]}}